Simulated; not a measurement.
{"formula": "La5Zr2S12", "space_group": "C2/m", "property": "electric field gradients and quadrupole couplings", "method": {"name": "r²SCAN+rVV10", "program": "dft", "known_error": "In our tests on 74 crystals, 83 quadrupole couplings of various elements lay typically 10% from the measured ones, and within 25% four times in five, though small ones can be far off."}, "notes": ["The gradients are for atoms at rest. Vzz is the tensor's principal value of largest size. A coupling is the size of eQVzz/h, for the isotope's tabulated quadrupole moment Q (Stone, IAEA, INDC(NDS)-0833, 2021). A site's number counts its element's sites in the structure's order."], "caution": "Some of these results are doubtful; see the notes after them.", "structure": {"cell": {"a": 15.874, "b": 7.285, "c": 9.084, "beta": 107.28}, "sites": [["La", "2a", 0, 0, 0], ["La", "4i", 0.2989, 0, 0.144], ["La", "4i", 0.3125, 0, 0.6658], ["Zr", "4h", 0, 0.2509, 0.5], ["S", "4i", 0.0027, 0, 0.3117], ["S", "4i", 0.4967, 0, 0.2961], ["S", "8j", 0.1496, 0.2508, 0.069], ["S", "8j", 0.167, 0.2573, 0.5854]], "relaxed_in": "r²SCAN+rVV10", "starting_structure": "a calculated one from the Alexandria database"}, "values": {"sites": {"La1": {"Vzz_1e21_V_per_m2": 7.37, "asymmetry": 0.71, "Vzz_axis": "along b", "isotope": "139La", "quadrupole_coupling_size_MHz": 36.7, "highest_NQR_line_MHz": 7.45}, "La2": {"Vzz_1e21_V_per_m2": 2.98, "asymmetry": 0.42, "Vzz_axis": "at 59° to its shortest bond (to S)", "isotope": "139La", "quadrupole_coupling_size_MHz": 14.9, "highest_NQR_line_MHz": 3.13}, "La3": {"Vzz_1e21_V_per_m2": -2.58, "asymmetry": 0.61, "Vzz_axis": "at 61° to its shortest bond (to S)", "isotope": "139La", "quadrupole_coupling_size_MHz": 12.9, "highest_NQR_line_MHz": 2.65}, "Zr": {"Vzz_1e21_V_per_m2": 1.11, "asymmetry": 0.77, "isotope": "91Zr", "quadrupole_coupling_size_MHz": 4.71, "highest_NQR_line_MHz": 1.29}, "S1": {"Vzz_1e21_V_per_m2": -0.81, "asymmetry": 0.82, "isotope": "33S", "quadrupole_coupling_size_MHz": 1.36, "highest_NQR_line_MHz": 0.754}, "S2": {"Vzz_1e21_V_per_m2": 0.89, "asymmetry": 0.25, "isotope": "33S", "quadrupole_coupling_size_MHz": 1.49, "highest_NQR_line_MHz": 0.751}, "S3": {"Vzz_1e21_V_per_m2": 1.62, "asymmetry": 0.27, "isotope": "33S", "quadrupole_coupling_size_MHz": 2.72, "highest_NQR_line_MHz": 1.38}, "S4": {"Vzz_1e21_V_per_m2": 0.56, "asymmetry": 0.21, "isotope": "33S", "quadrupole_coupling_size_MHz": 0.945, "highest_NQR_line_MHz": 0.476}}}, "ground_state": {"method": "r²SCAN+rVV10", "program": "dft", "energy_above_hull_meV_per_atom": 128, "magnetic_order": "none"}, "notes_on_the_results": {"notes": ["At Zr, S1, S2, S3 and S4, a coarser mesh of k-points may change the gradient by up to a quarter, or by 0.04 × 10²¹ V/m² where it is small.", "Where the asymmetry is near 1, Vzz's sign and axis say little."]}, "run_times": {"this_property": ["r²SCAN+rVV10 single point with electric field gradients, 2 runs (19 atoms): 58 s (200 k-points) and 59 s (420 k-points) on 16 vCPUs (Intel Xeon)."]}}